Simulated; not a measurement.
{"formula": "Eu6CrSi2S14", "space_group": "P3", "property": "Mössbauer parameters", "of": {"nucleus": "151Eu"}, "method": {"name": "r²SCAN", "program": "dft", "known_error": "In our tests its isomer shifts missed 26 measured ones by 1.3 mm/s on average, of a range of 14."}, "notes": ["The parameters are for atoms at rest. Velocities are for the γ ray of 21.54 keV. The coupling is eQVzz, for the ground level's tabulated quadrupole moment Q of +903 mb (Stone, IAEA, INDC(NDS)-0833, 2021). A site's number counts its element's sites in the structure's order.", "The isomer shift is against EuF₃, from the density at the nucleus by a straight line that is fitted to the measured shifts of 26 sites. It spreads the shifts of Eu(II) about half as widely again as they are measured. For Eu(III) it has held only in oxides and a fluoride. Beside Cl and Br, r²SCAN left that ion partly divalent, and its shift 4 mm/s too low. We haven't compared this nucleus's calculated couplings with measured ones.", "Spin–orbit coupling is left out, which can move the gradients at and beside Eu. In our tests it moved some heavy elements' by next to nothing, and Bi's in Bi₂Se₃ by over half.", "The gradients are those of the magnetic state, whose order, uneven filling of the orbitals or slight distortion can give a site a gradient or an asymmetry that the structure's symmetry forbids.", "In a metal, Eu that is really trivalent or of intermediate valence can come out too nearly divalent, with a shift that is several mm/s too low.", "The remaining notes are on the crystal's structure and ground state.", "r²SCAN can make the volume of a compound of divalent Eu 5% too small.", "r²SCAN can give a metal moments that are too large, or that the real one lacks, and can choose the wrong order."], "caution": "The crystal's structure or ground state is in some doubt; see the notes after the results.", "values": {"sites": {"Eu1": {"isomer_shift_mm_per_s": -4.9, "quadrupole_coupling_mm_per_s": null}, "Eu2": {"isomer_shift_mm_per_s": -5.3, "quadrupole_coupling_mm_per_s": null}}, "mean_isomer_shift_mm_per_s": -5.1}, "structure": {"cell": {"a": 10.051, "c": 5.844}, "sites": [["Eu", "3d", 0.13, 0.3659, 0], ["Eu", "3d", 0.3612, 0.2298, 0.5], ["Cr", "1a", 0, 0, 0.7791], ["Si", "1b", "1/3", "2/3", 0.4213], ["Si", "1c", "2/3", "1/3", 0.9189], ["S", "1b", "1/3", "2/3", 0.7804], ["S", "1c", "2/3", "1/3", 0.2772], ["S", "3d", 0.0863, 0.2311, 0.5518], ["S", "3d", 0.1097, 0.5868, 0.2845], ["S", "3d", 0.2307, 0.1491, 0.0109], ["S", "3d", 0.5264, 0.1098, 0.7794]], "relaxed_in": "r²SCAN", "starting_structure": "a guess, made by putting other elements into another crystal's structure, and relaxing or resizing it with learned potentials"}, "ground_state": {"method": "r²SCAN", "program": "dft", "energy_above_hull_meV_per_atom": 8, "magnetic_order": "ferromagnetic"}, "notes_on_the_results": {"notes": ["At Eu1 the calculation gives a quadrupole coupling eQVzz of −14.22 mm/s, from Vzz = −11.3 at 44° to its shortest bond (to S) and η = 0.51, with Vzz in 10²¹ V/m².", "At Eu2 the calculation gives a quadrupole coupling eQVzz of +11.53 mm/s, from Vzz = +9.18 at 67° to its shortest bond (to S) and η = 0.95, with Vzz in 10²¹ V/m².", "No quadrupole coupling is given as a value, since the f shell isn't half full, and this calculation can't be relied on for which of its orbitals are filled.", "No hyperfine field is given, since in our tests at Eu and Gd its contact part was 3 to 8 times the whole measured field.", "The remaining notes are on the crystal's structure and ground state.", "r²SCAN puts europium's filled 4f states too high, which often closes a gap, and then makes its magnetic order unreliable. In that functional the crystal's electrons nearly fill whole bands, so the real one may well be a semiconductor."]}, "run_times": {"this_property": ["r²SCAN single point with electric field gradients, 2 runs (23 atoms, spin-polarised): 3.5 min (225 k-points) and 16 min (486 k-points) on 16 vCPUs."]}}